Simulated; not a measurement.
{"formula": "ZnGeP2", "space_group": "I-42d", "property": "the optical frequencies, with the atoms that move in each", "method": {"name": "lattice dynamics at Γ, starting from the crystal as relaxed in B3LYP", "program": "our DFT code", "run_in": "B3LYP", "as_run": ["Our DFT code calculated the vibrations at Γ by perturbation theory in B3LYP, for the relaxed crystal. The force constants come from a coarser k-mesh than usual, and are corrected by the change that r²SCAN shows between the two."], "in_general": "The harmonic frequencies at the zone centre of the primitive cell are calculated in the ground state's own method and magnetic order, for a metal or an insulator. They leave out the longitudinal shift, anharmonicity and the rest of the zone, so they can't show that a crystal is stable. Against 15 or more crystals' measurements, r²SCAN's and HSE06's highest frequency was typically 2 or 3% off, more if soft. Our DFT code gives the force constants, or VASP the forces on displaced atoms, from which our own scripts take them. The scripts impose the crystal's symmetry and the acoustic sum rule, and find the modes."}, "notes": ["Our DFT code calculated the vibrations at Γ by perturbation theory in B3LYP, for the relaxed crystal. The force constants come from a coarser k-mesh than usual, and are corrected by the change that r²SCAN shows between the two."], "structure": {"cell": {"a": 5.545, "c": 10.902}, "sites": [["Zn", "4a", 0, 0, 0], ["Ge", "4b", 0, 0, 0.5], ["P", "8d", 0.2574, 0.25, 0.125]], "relaxed_in": "B3LYP", "starting_structure": "a measured one from the Crystallography Open Database"}, "values": {"lowest_optical_vibration_at_Γ_in_cm⁻¹": 104, "highest_vibration_at_Γ_without_the_longitudinal_shift_in_cm⁻¹": 380}, "notes_on_the_results": {"notes": ["Optical vibrations at Γ in cm⁻¹, each with the element that has the largest share of its kinetic energy: 104 (×2, 68% Zn), 122 (51% Zn), 123 (70% Zn), 145 (×2, 53% Ge), 195 (×2, 48% Zn), 240 (70% Ge), 309 (100% P), 310 (×2, 83% P), 313 (100% P), 326 (76% P), 349 (×2, 74% P), 350 (100% P), 364 (×2, 73% P), 370 (88% P), 380 (83% P). In a polar crystal these are the transverse frequencies.", "Each element's frequency in cm⁻¹, if one of its atoms moved in every primitive cell, all in step, with the other atoms held, as a root mean square over sites and directions: Zn 164, Ge 216 and P 315. The root mean square of all the frequencies at Γ, with the three acoustic ones as zero, is 261 cm⁻¹."]}, "run_times": {"this_calculation": ["Our DFT code, B3LYP DFPT Γ-point phonons with their ground state (8 atoms, 32 k-points): 3.5 min on 16 vCPUs (Intel Xeon).", "Our DFT code, r²SCAN DFPT Γ-point phonons with their ground state (8 atoms, 32 k-points): 5.3 min on 4 vCPUs (Intel Xeon).", "Our DFT code, r²SCAN DFPT Γ-point phonons with their ground state (8 atoms, 147 k-points): 89 s on 16 vCPUs (Intel Xeon).", "Together these used 1.7 vCPU-hours."]}}